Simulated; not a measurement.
{"formula": "ZrAl4C4", "space_group": "P-3m1", "property": "band gap", "method": {"name": "HSE06, without phonons or spin–orbit coupling", "program": "dft", "known_error": "In our tests HSE06 closed several narrow gaps, of up to 0.3 eV, and an optical one of 0.75 eV. A zero can also be false where the real crystal has a lower symmetry."}, "values": {"band_gap_eV": 0.0}, "structure": {"cell": {"a": 3.34, "c": 21.992}, "sites": [["Zr", "2d", "1/3", "2/3", 0.0618], ["Al", "2c", 0, 0, 0.1662], ["Al", "2c", 0, 0, 0.3519], ["Al", "2d", "1/3", "2/3", 0.5452], ["Al", "2d", "1/3", "2/3", 0.7314], ["C", "1a", 0, 0, 0], ["C", "1b", 0, 0, 0.5], ["C", "2c", 0, 0, 0.2542], ["C", "2d", "1/3", "2/3", 0.6323], ["C", "2d", "1/3", "2/3", 0.8747]], "relaxed_in": "r²SCAN", "starting_structure": "a calculated one from the Materials Project"}, "ground_state": {"method": "r²SCAN", "program": "dft", "energy_above_hull_meV_per_atom": 18, "band_gap_eV": 0.0, "magnetic_order": "none"}, "notes_on_the_results": {"notes": ["The valence and conduction bands overlap, by at least 0.37 eV."]}, "run_times": {"this_property": ["HSE06 single point with band energies (18 atoms, 144 k-points, bands at 1 k-point): 1.8 min on 16 vCPUs (Intel Xeon)."]}}